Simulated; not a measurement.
{"formula": "NdZn5", "space_group": "P6/mmm", "property": "plasma frequency and Fermi velocity", "method": {"name": "r²SCAN", "program": "Our DFT code and BoltzTraP2 26.3.1", "known_error": "In our tests on 28 metals, its plasma frequencies missed the measured ones by 13% in the median and were mostly too high, most of all in the magnets Fe and FeSn, at 1.7 and 2.6 times the measured."}, "notes": ["BoltzTraP2 interpolated the bands from 396 irreducible k-points. The sums over the Fermi surface are at 300 K, without spin–orbit coupling. The plasma frequency is Drude's, unscreened. All electrons are taken to have one mean free path λ, which isn't calculated. Correlations that make electrons heavier are left out.", "The remaining notes are on the crystal's structure and ground state.", "Nd is calculated as trivalent, with its 4f electrons held in the core, so their moment and levels are left out. Its PAW file is pslibrary's, regenerated with an added f projector that was set by agreement with VASP."], "caution": "The crystal's structure or ground state is in some doubt; see the notes after the results.", "structure": {"cell": {"a": 5.352, "c": 4.166}, "sites": [["Nd", "1a", 0, 0, 0], ["Zn", "2c", "1/3", "2/3", 0], ["Zn", "3g", 0.5, 0, 0.5]], "relaxed_in": "r²SCAN", "starting_structure": "a measured one from the Crystallography Open Database"}, "values": {"plasma_frequency_eV": 4.54, "rms_fermi_velocity_1e5_m_per_s": 6.45, "resistivity_times_mean_free_path_1e-16_ohm_m2": 16.3, "lowest_plasma_frequency_eV": 4.25, "highest_plasma_frequency_eV": 5.06, "resistivity_times_mean_free_path_along_best_axis_1e-16_ohm_m2": 13.9, "resistivity_times_mean_free_path_along_worst_axis_1e-16_ohm_m2": 17.9}, "ground_state": {"method": "r²SCAN", "program": "our DFT code", "energy_above_hull_meV_per_atom": 0, "magnetic_order_without_4f_moments": "none"}, "notes_on_the_results": {"notes": ["The plasma frequency is 4.25 eV in the ab plane and 5.06 along c, with a root mean square of 4.54.", "The resistivity times λ is 17.9 × 10⁻¹⁶ Ω m² in the ab plane and 13.9 along c, with a harmonic mean of 16.3.", "The remaining notes are on the crystal's structure and ground state.", "Learned potentials relaxed some other structures of this formula and put them higher, and DFT didn't calculate them, so one may still be lower."]}, "run_times": {"this_property": ["Our DFT code, r²SCAN single point with band energies, 4 runs (6 atoms, 640 k-points): from 7 s (bands at 72 k-points) to 21 s (bands at 320 k-points) on 4 vCPUs (AMD EPYC), summing to 54 s.", "Our DFT code, r²SCAN single point with band energies (6 atoms, 640 k-points, bands at 396 k-points): 8 s on 16 vCPUs (AMD EPYC).", "BoltzTraP2, band interpolation and Boltzmann transport, 3 runs (6 atoms, 5 bands): from 9 s (396 irreducible k-points) to 11 s (72 irreducible k-points) on 4 vCPUs (Intel Xeon), summing to 30 s.", "Together these used 7.7 vCPU-minutes."]}}